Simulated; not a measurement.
{"formula": "CsCuMn2Cl8", "space_group": "P-3", "property": "refractive index and optical absorption", "method": {"name": "r²SCAN+U+rVV10 by independent particles, moved to HSE06's gap, without excitons, local fields, phonons or spin–orbit coupling", "program": "dft", "known_error": "We have no test on magnets, and in our tests on 54 other crystals with direct gaps over 1.2 eV, it missed the refractive index measured below the gap by 3% on average."}, "notes": ["HSE06 can hold up moments and open a false gap in a compound that is really a metal, as many with one d electron or a mixed valence are.", "The onsets share the error of HSE06's gap. In our tests on 44 magnetic insulators of 3d metals, HSE06 missed the measured gap, mostly an edge of absorption, by 0.7 eV on average, and was usually too wide.", "Coordinates of k are in the reciprocal axes of the conventional cell.", "The remaining notes are on the crystal's structure and ground state.", "r²SCAN binds monovalent Cu in halides too weakly against divalent Cu and the metal, by 0.3 to 0.5 eV for each Cu atom in our tests against measurement. So it makes the real CuCl, CuBr and CuI unstable, and halides with less Cu too stable.", "r²SCAN+U+rVV10 can choose the wrong magnetic order, or give one to a crystal that really has none."], "caution": "Some of these results are doubtful; see the notes after them.", "values": {"refractive_index_at_long_wavelengths": 2.68, "electronic_permittivity": 7.19, "refractive_index_at_589_nm": 1.58, "refractive_index_at_589_nm_by_polarisation": {"across c": 1.6, "along c": 1.54}, "birefringence_at_long_wavelengths": 0.115, "birefringence_at_589_nm": 0.053, "abbe_number": null, "onset_of_direct_absorption_at_1_per_μm_eV": 0.94, "onset_above_band_gap_eV": 0.12, "onset_of_direct_absorption_at_10_per_μm_eV": 1.02, "direct_absorption_at_589_nm_per_μm": 11, "efficiency_of_an_ideal_solar_cell_0.5_μm_thick_by_direct_absorption_percent": 25.5}, "structure": {"cell": {"a": 6.274, "c": 8.903}, "sites": [["Cs", "1a", 0, 0, 0], ["Cu", "1b", 0, 0, 0.5], ["Mn", "2d", "1/3", "2/3", 0.279], ["Cl", "2d", "1/3", "2/3", 0.0223], ["Cl", "6g", -0.022, 0.2951, 0.3453]], "relaxed_in": "r²SCAN+U+rVV10 (U = 1.7 eV on Mn)", "starting_structure": "a calculated one from the Alexandria database"}, "ground_state": {"method": "r²SCAN+U+rVV10", "program": "dft", "energy_above_hull_meV_per_atom": 83, "magnetic_order": "ferrimagnetic"}, "notes_on_the_results": {"notes": ["Every transition is moved up by 0.53 eV, which makes the least direct gap 0.93 eV, as in HSE06. The band gap in HSE06 is 0.82 eV, and without phonons nothing is absorbed between the two.", "The transition across r²SCAN+U+rVV10's least direct gap, at a point near k = (0.18, 0.32, 0.39), is forbidden or nearly so: its Kane energy 2|p|²/m is under 0.01 eV. No transition at that point up to 3.0 eV higher has a mean Kane energy of 1 eV. But absorption is strong just above that gap, so the transition across the least direct gap doesn't describe the edge.", "Up to 8 eV, the mean ε₂, smoothed by 0.1 eV, has peaks of 15 at 1.2 eV, 2.1 at 2.5 eV, 1.6 at 5.9 eV and 1.6 at 7.2 eV.", "Light of 589 nm lies above the direct gap, so the index there is the real part of a complex one, which we haven't tested and which can change fast with the wavelength. The mean index rises by 0.0690 from 656 to 486 nm, for an Abbe number of 8.5, which doesn't count, since the crystal absorbs at or near those wavelengths.", "Sunlight (AM1.5G) offers 53.1 mA/cm² above the band gap of 0.82 eV, of which a film 500 nm thick on a mirror, with no reflection at its front, absorbs 51.4 by direct transitions. With only the radiative loss of a perfect absorber with that gap, a film's efficiency would be 25.5%. That is as uncertain as the absorption near the edge.", "The shift exceeds the gap that it corrects, so the strength of the absorption near the edge is uncertain. Where that absorption is strong, the index is uncertain too, even at long wavelengths. In a magnet one shift for all transitions is crude, and those within an ion's own shell, which colour many such crystals, are missing.", "The remaining notes are on the crystal's structure and ground state.", "The crystal has moments on Cu, which has no U, and in our tests on such compounds so narrow a gap in r²SCAN+U+rVV10 was typically a seventh of HSE06's."]}, "run_times": {"this_property": ["HSE06 single point with band energies, 3 runs (12 atoms, 24 k-points, spin-polarised): from 33 s (bands at 4 k-points) to 76 s (bands at 7 k-points) on 16 vCPUs, summing to 2.9 min.", "PBEsol+U single point, 6 runs (12 atoms, 9 k-points, spin-polarised): 6 to 20 s each on 4 vCPUs (Intel Xeon), summing to 67 s.", "PBEsol+U search for the lowest filling of the orbitals (12 atoms, 9 k-points, spin-polarised, light settings): 8 s on 4 vCPUs (Intel Xeon).", "r²SCAN+U+rVV10 single point with independent-particle optics (12 atoms, 150 k-points, 75-point k-mesh for the optics, 127 bands, k·p interpolation between the k-points, spin-polarised): 49 s on 16 vCPUs (Intel Xeon).", "r²SCAN+U+rVV10 single point with independent-particle optics (12 atoms, 150 k-points, 1 k-point for the optics, 26 empty bands, spin-polarised): 53 s on 16 vCPUs (Intel Xeon).", "Together these used 78 vCPU-minutes."]}}